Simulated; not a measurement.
{"formula": "BaCuAs2O7", "space_group": "P2_1/c", "property": "relaxed structure and formation energy", "method": {"name": "r²SCAN+U (U = 3 eV on Cu)", "program": "dft", "known_error": "On oxides, oxysalts and halides of mono- and divalent Cu in our tests, each left out of the fit of its elements' energies, it missed measured formation enthalpies by 0.02 eV per atom on average. Its competing phases and elements may have used one too. Put on one zero, their energies agreed within 0.13 meV per atom in nine of ten, but about one magnetic run in fifty ended in another state."}, "notes": ["A learned potential took the relaxation's first steps, and DFT finished it. No distortion of lower symmetry was looked for, except any that an order of spins or orbitals brings, so the crystal may be unstable against one.", "The hull is built from a list of measured and predicted phases of these elements, in the same method. Most of those were relaxed by a learned potential and then loosely by DFT, which in a few left the potential's cell as it was.", "The energies of the metals with a U, and of O₂, F₂ and Cl₂, each have a shift that is fitted to measured formation enthalpies.", "A label such as As1 counts that element's sites, in the structure's order.", "The formation energy is relative to bcc Ba, Cu's fitted energy, black As (not its usual form) and O₂'s fitted energy.", "Our list of phases has no other structure of this formula, so none was compared.", "In our tests on ten oxides and oxychlorides of divalent Cu, the gap in r²SCAN with a U missed measured ones by 0.4 eV on average, and was from 1.0 too narrow to 0.4 too wide.", "r²SCAN+U can choose the wrong magnetic order, or give one to a crystal that really has none."], "caution": "Some of these results are doubtful; see the notes after them.", "structure": {"cell": {"a": 5.781, "b": 8.464, "c": 14.185, "beta": 112.69}, "sites": [["Ba", "4e", -0.0018, 0.1511, 0.2134], ["Cu", "4e", 0.333, 0.6406, 0.6203], ["As", "4e", 0.336, 0.1827, 0.0071], ["As", "4e", 0.4035, 0.0336, 0.6557], ["O", "4e", 0.0981, 0.1593, 0.896], ["O", "4e", 0.1597, 0.0593, 0.6877], ["O", "4e", 0.305, 0.0916, 0.1079], ["O", "4e", 0.3307, 0.1136, 0.5339], ["O", "4e", 0.3349, 0.6241, 0.7624], ["O", "4e", 0.3705, 0.6491, 0.4881], ["O", "4e", 0.4895, 0.6535, 0.1496]], "relaxed_in": "r²SCAN+U (U = 3 eV on Cu)", "before_relaxation": {"source": "a calculated one from the Materials Project", "space_group": "P2_1/c", "cell": {"a": 6.012, "b": 8.525, "c": 14.333, "beta": 112.74}, "sites": [["Ba", "4e", 0.002, 0.151, 0.2128], ["Cu", "4e", 0.347, 0.6412, 0.6211], ["As", "4e", 0.3354, 0.1806, 0.0055], ["As", "4e", 0.4054, 0.0342, 0.6571], ["O", "4e", 0.1071, 0.1582, 0.8922], ["O", "4e", 0.1667, 0.0565, 0.69], ["O", "4e", 0.2999, 0.0881, 0.1064], ["O", "4e", 0.3271, 0.1134, 0.5332], ["O", "4e", 0.3366, 0.6273, 0.7611], ["O", "4e", 0.3727, 0.6494, 0.487], ["O", "4e", 0.4985, 0.6537, 0.1512]]}}, "values": {"formation_energy_eV_per_atom": -1.826, "energy_above_hull_meV_per_atom": 0, "band_gap_eV": 2.67, "gap_is_direct": false, "least_direct_gap_eV": 2.69, "density_g_per_cm3": 4.8, "volume_Å3_per_atom": 14.55, "magnetic_order": "antiferromagnetic", "kind_of_order_is_decided_in_this_method": true, "net_moment_μB_per_formula_unit": 0.0, "dimensions_of_bonding": 3, "is_polar": false, "nearest_neighbours_Å": {"As–O": 1.65, "Cu–O": 1.93, "Ba–O": 2.64}, "neighbours": {"Ba": "9 O at 2.64 to 2.99 Å", "Cu": "5 O (4 at 1.93 to 2.02 and 1 at 2.42 Å)", "As1 and As2": "4 O at 1.65 to 1.77 Å [AsO₄ tetrahedron, angles 104 to 118°]", "O1": "1 As at 1.66 Å, 1 Cu at 2.42 Å (As–O–Cu 123°) and 2 Ba at 2.91 and 2.99 Å", "O2": "1 As at 1.65 Å and 2 Ba at 2.64 and 2.70 Å", "O3, O6 and O7": "1 As at 1.67 to 1.70 Å, 1 Cu at 1.93 to 1.97 Å (As–O–Cu 116 to 138°) and 1 Ba at 2.77 to 2.85 Å", "O4": "2 As at 1.75 and 1.77 Å (125° apart)", "O5": "1 As at 1.69 Å, 1 Cu at 2.02 Å (As–O–Cu 112°) and 2 Ba at 2.82 and 2.94 Å"}, "shortest_distances_of_other_pairs_Å": {"Ba–Cu": 3.68}, "lowest_mixture_of_other_formulas": [{"formula": "BaCu2(AsO4)2", "space_group": "P2_1/c", "share_of_atoms": 0.591, "formation_energy_eV_per_atom": -1.669, "structure_is_from": "the Materials Project"}, {"formula": "BaAs2O6", "space_group": "P6_3/mcm", "share_of_atoms": 0.409, "formation_energy_eV_per_atom": -2.014, "structure_is_by_analogy": true}], "energy_above_that_mixture_meV_per_atom": -16}, "notes_on_the_results": {"notes": ["The relaxed crystal is itself among the listed phases, one from the Materials Project, and the Materials Project or the COD lists a sample in its space group.", "Occupations of the d shells' natural orbitals, out of 1 for each spin, with U = 3 eV on Cu: Cu, majority 1.00 × 3, 0.99 × 2 and minority 1.00 × 3, 0.99, 0.30.", "The electrons with a U may settle in several states, and this is the lowest that a search found in this cell.", "The band gap is indirect, from a point near k = (0.17, 0.49, −0.43) to the zone-boundary point k = (0.5, 0, 0). The least direct gap lies at a point near k = (0.3, 0.49, −0.71). Here k is in the reciprocal axes of the conventional cell."]}, "run_times": {"relaxation_and_ground_state": ["The learned potential PET-MAD, first guess at the structure, which DFT may not use (44 atoms): 16 s on 4 vCPUs (Intel Xeon).", "r²SCAN+U single point, 4 runs (44 atoms): from 25 s (16 k-points, light settings) to 8.6 min (60 k-points, spin-polarised) on 4 vCPUs, summing to 11 min.", "r²SCAN+U single point, 19 runs (spin-polarised): from 16 s (44 atoms, 12 k-points, light settings) to 2.0 min (44 atoms, 60 k-points) on 16 vCPUs, summing to 12 min.", "r²SCAN+U search for the lowest filling of the orbitals, 2 runs (44 atoms, 4 k-points, spin-polarised, light settings): 45 s to 6.3 min each on 4 vCPUs (AMD EPYC).", "r²SCAN+U relaxation (44 atoms, 16 k-points, spin-polarised, 8 steps): 40 s on 16 vCPUs (AMD EPYC).", "r²SCAN+U single point with band energies, 2 runs (44 atoms, 60 k-points, spin-polarised): 2.1 min (bands at 63 k-points) and 2.7 min (bands at 91 k-points) on 16 vCPUs (AMD EPYC).", "Together these used 5.8 vCPU-hours."]}}